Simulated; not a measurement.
{"formula": "La6Ni2Ge", "space_group": "Immm", "property": "Bader charges", "method": {"name": "r²SCAN, with Bader's analysis of the density", "program": "our DFT code", "known_error": "In our tests on over 100 crystals, our DFT code's and VASP's mean charges of an element differed by 0.01 e in the median, and by about 0.3 e at most, in perchlorates, where our DFT code's match a calculation with all the electrons."}, "notes": ["Sites are numbered by element in the order of the structure's list, and are given only where an element's atoms differ by 0.05 e or more.", "A Bader charge is not an oxidation state: in a salt it's usually smaller, and in an alloy it also counts how the atoms share the space.", "Our own script averages the atoms' charges, and gives any maximum of the density on a bond between two like atoms of a non-metal or metalloid to those atoms.", "Electrons between the atoms, as in an electride, count as an atom's unless the density has a maximum there."], "values": {"mean_charges_e": {"La": 0.8, "Ni": -1.44, "Ge": -1.91}, "charges_of_unlike_sites_e": {"La1": 0.64, "La2": 0.87, "La3": 0.89, "Ni1": -1.4, "Ni2": -1.49}, "mean_basin_volumes_Å3": {"La": 29.0, "Ni": 22.9, "Ge": 37.9}}, "structure": {"cell": {"a": 9.148, "b": 10.595, "c": 10.634}, "sites": [["La", "8l", 0, 0.2986, 0.2089], ["La", "8m", 0.1979, 0, 0.1695], ["La", "8n", 0.2962, 0.3245, 0], ["Ni", "4g", 0, 0.1287, 0], ["Ni", "4i", 0, 0, 0.3755], ["Ge", "2b", 0, 0.5, 0.5], ["Ge", "2d", 0.5, 0, 0.5]], "relaxed_in": "r²SCAN", "starting_structure": "a calculated one from the Alexandria database"}, "ground_state": {"method": "r²SCAN", "program": "our DFT code", "energy_above_hull_meV_per_atom": 76, "magnetic_order": "none"}, "run_times": {"this_property": ["Our DFT code, r²SCAN single point with Bader charges (18 atoms, 192 k-points): 43 s on 16 vCPUs (Intel Xeon)."]}}